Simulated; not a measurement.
{"film": "amorphous In–Ga–Zn oxide (In:Ga:Zn = 2:1:1)", "defect": "one added H", "method": "Plane-wave PAW DFT in VASP 6.6.1, with the potentials In_d, Ga_d_GW, Zn, O and H, at 450 eV, in a periodic amorphous cell of about 72 metal atoms, made self-consistent at the one k-point (¼, ¼, ¼). Each run begins with a rough one in PBEsol, which in a charged cell gives a BRMIX warning, as it starts from neutral atoms. Every run is a single point at a structure that r²SCAN relaxed in our DFT code, in a cell that a learned potential had quenched. A defect's structure is a minimum from a search about one site. It needn't be the lowest there, nor its charge the stable one. The cell has one defect for about 100 O, and a uniform background cancels any charge. Its O are matched to the perfect film's by the least movement, which also names any vacant site, and a distance from the defect is from the nearest of that site and its H. r²SCAN and LAK are meta-GGAs, and HSE06 is a screened hybrid. A quadrupole coupling, as NMR sees it, is C_Q = eQV_zz/h, where V_zz is the largest principal value in size of the electric field gradient at the nucleus, with the atoms at rest and no spin. η is that tensor's asymmetry, from 0 to 1, and near 1 the sign of C_Q means little. Q is 2.85783 for ²H, −25.58 for ¹⁷O, 772 for ¹¹⁵In, 107 for ⁷¹Ga and 122 for ⁶⁷Zn, in mb (Pyykkö, Mol. Phys. 116, 1328, 2018), the last good to 8%. The cores are frozen, so their polarisation is left out. The atoms described are any H, any hydroxyl's O, the nearest metal to any H on metal and, where electrons are trapped, the nearby metal or pair of metals whose spheres gain most s electrons in r²SCAN. Beside an H, those must also match the metals that hold the electrons in our DFT code. If that leaves no O or no metal, the most changed one is added, which is that within 4 Å whose 1s level the defect moves most, up or down. In, Ga and Zn count as bonded to O within 2.65, 2.35 and 2.5 Å, and to H within 2.45, 2.2 and 2.25, and H to O within 1.3.", "film's_making": "The film is modelled by 8 cubic, periodic and stoichiometric cells of 171 atoms, with no surface and no hydrogen of their own. A learned potential cooled each from a melt, at 10 K/ps from 1,900 to 700 K, at no pressure. r²SCAN relaxed the cells to zero pressure, though a cube keeps a shear stress of about 1 GPa, and aged them: it put a vacancy (neutral, and +2) or a proton at each O, or a hydride beside each metal atom, relaxed, undid that and relaxed again, and kept any form that was over 0.04 eV lower with no O–O or metal–metal bond. A wider search can still find lower ones. A sputtered or ALD film isn't made so, and its structure may differ.", "known_errors": "Against PySCF's r²SCAN with all electrons in 11 small molecules, the gradients at In, Ga and Zn were on average 10 to 12% too small with the usual potentials, and 2 to 4% with semicore ones, which free the next s and p shells. With either they were about 4% too small at O, and 3% too large at H. In four cells of amorphous InGaZnO₄, semicore potentials raised In's by 10%, Ga's by 9% and Zn's by 4%. No value here is corrected for that. In five defects' cells with the usual potentials, a cutoff of 600 eV or four k-points moved an element's in r²SCAN by under 1% on average. No larger cell was tried, and no second code has repeated a film.", "lab_check": "Against seven measured couplings of Zn, Ga and O in crystalline oxides and hydroxides, r²SCAN's median miss was 20%, which misses our bar of 15%, LAK's 20% and HSE06's 18%. r²SCAN's were 20 to 26% too small at three Ga, 43% at the one Zn, and up to 17% too large at three O. With semicore potentials, which we tried afterwards, its median miss was 18%. We found none at In or H, or in a film.", "series": "Quadrupole couplings: added H atoms in amorphous In–Ga–Zn oxide (In:Ga:Zn = 2:1:1)", "cell": {"name": "cell 6, site 99", "atoms_with_no_defect": "In36 Ga18 Zn18 O99", "side_Å": 13.0, "film's_density_g/cm³": 6.1}, "charge": "+1", "hydrogen_is": "a hydroxyl", "atoms_within_4_Å_of_the_defect_or_described_below,_by_their_numbers_in_this_cell,_xyz_in_Å": "H 171: 0.00 0.00 0.00; O 114: 0.75 0.66 0.14; O 145: -1.30 -0.95 -0.28; Ga 36: -0.66 -1.22 -1.98; In 5: -0.58 2.29 0.94; Zn 58: 1.57 1.25 -1.59; In 22: 1.52 -0.04 2.06; O 123: -0.02 0.37 -2.66; O 138: -0.32 0.89 2.56; O 84: 0.44 -1.80 2.18; Zn 61: -3.00 0.05 -0.27; In 30: -1.70 -2.23 1.42; O 99: 0.71 -2.48 -1.81; O 80: -2.56 1.91 0.33; O 89: -0.59 2.87 -1.35; Ga 52: -0.79 2.00 -3.02; O 94: 2.92 0.05 -2.40; O 152: 3.54 -0.40 1.41; O 151: 3.32 1.93 -0.37; O 72: -3.54 -0.94 1.31; O 144: 1.03 3.63 0.95", "nuclei": [{"nucleus": "²H of atom 171", "is": "a hydroxyl's H", "neighbours_(and_how_many_O_each_metal_has)": "nearest O at 1.007 and 1.64 Å; its O has Zn at 2.00 Å (5 O), In at 2.18 Å (6 O), In at 2.25 Å (6 O)", "C_Q_MHz": {"r²SCAN": 0.175, "LAK": 0.172, "HSE06": 0.175}, "η": {"r²SCAN": 0.05, "LAK": 0.06, "HSE06": 0.05}}, {"nucleus": "¹⁷O of atom 114", "is": "a hydroxyl's O", "neighbours_(and_how_many_O_each_metal_has)": "Zn at 2.00 Å (5 O), In at 2.18 Å (6 O), In at 2.25 Å (6 O); H at 1.007 Å", "from_the_defect_Å": 1.01, "in_the_perfect_film": "Zn at 1.95 Å (4 O), In at 2.16 Å (6 O), In at 2.18 Å (6 O), In at 2.24 Å (5 O)", "moved_from_there_Å": 0.88, "in_the_perfect_film_in_r²SCAN": {"C_Q_MHz": -1.85, "η": 0.47}, "C_Q_MHz": {"r²SCAN": -3.93, "LAK": -4.25, "HSE06": -3.9}, "η": {"r²SCAN": 0.36, "LAK": 0.29, "HSE06": 0.39}}, {"nucleus": "⁶⁷Zn of atom 58", "is": "the most changed metal within 4 Å", "neighbours": "O at 1.98, 2.00, 2.11, 2.14 and 2.24 Å; nearest metal Ga at 2.85 Å", "from_the_defect_Å": 2.56, "in_the_perfect_film": "O at 1.95, 1.96, 2.01 and 2.14 Å; nearest metal Ga at 2.80 Å", "moved_from_there_Å": 0.1, "in_the_perfect_film_in_r²SCAN": {"C_Q_MHz": -13.2, "η": 0.87}, "C_Q_MHz": {"r²SCAN": -9.0, "LAK": -9.2, "HSE06": -9.1}, "η": {"r²SCAN": 0.65, "LAK": 0.64, "HSE06": 0.63}}], "other_atoms_within_4_Å": {"columns": "the atom (and its neighbours), its distance from the defect in Å, C_Q in MHz in the perfect film in r²SCAN, the same here in r²SCAN, LAK and HSE06, and η here in r²SCAN", "rows": ["O 145 (InGaZn) 1.64 4.01 -3.39 -3.18 -3.62 0.75", "Ga 36 (4 O) 2.41 -12.4 10.7 10.8 11.1 0.54", "In 5 (6 O) 2.54 223 -208 -208 220 0.99", "In 22 (6 O) 2.56 205 178 179 188 0.94", "O 123 (Ga2Zn) 2.68 4.65 -4.70 -4.46 -4.89 0.90", "O 138 (In2Ga) 2.73 4.00 4.09 3.72 4.39 0.47", "O 84 (In2GaZn) 2.86 2.60 2.22 2.06 2.36 0.58", "Zn 61 (4 O) 3.01 -15.3 -14.7 -15.0 -15.4 0.07", "In 30 (6 O) 3.15 200 165 163 174 0.61", "O 99 (In2Ga) 3.15 5.05 4.82 4.47 5.00 0.51", "O 80 (In2Zn2) 3.21 0.93 -1.04 0.96 -1.12 0.87", "O 89 (In2GaZn) 3.23 -2.89 -3.20 -3.11 -3.32 0.68", "Ga 52 (4 O) 3.70 19.0 17.4 17.4 17.9 0.22", "O 94 (In3Zn) 3.78 2.29 2.27 2.13 2.39 0.77", "O 152 (In3Zn) 3.83 -2.24 -2.30 -2.17 -2.45 0.28", "O 151 (In3Zn, was In4) 3.85 -2.55 -3.78 -3.57 -3.99 0.57", "O 72 (In2GaZn) 3.89 1.98 2.20 2.15 2.21 0.73", "O 144 (In3Ga) 3.89 1.71 1.89 1.78 1.98 0.79"]}, "run_times": ["r²SCAN ground state, with core levels and field gradients, in VASP, 2 runs (171 to 172 atoms): 719 to 761 s each on 16 vCPUs (AMD EPYC).", "LAK ground state, with core levels and field gradients, in VASP (172 atoms): 592 s on 16 vCPUs (AMD EPYC).", "HSE06 ground state, with core levels and field gradients, in VASP (172 atoms): 3,217 s on 16 vCPUs (AMD EPYC)."]}